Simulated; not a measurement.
{"formula": "RbMnF3", "space_group": "Pm-3m", "property": "the electronic and static permittivities, Born charges and optical vibrations at Γ", "method": {"name": "the dielectric response, starting from the crystal as relaxed in r²SCAN+D4", "program": "our DFT code", "run_in": "r²SCAN+D4, with HSE06's ε∞", "as_run": ["Our DFT code calculated the vibrations at Γ and the Born charges in r²SCAN+D4, from the forces and the Berry phases with atoms moved, for the relaxed crystal, in its magnetic order. Perturbation theory here doesn't take that functional with spin, so the electronic permittivity is HSE06's, on the same structure. In our tests HSE06's electronic permittivity was 5% below the measured one in MnO, and 7 to 25% below PBEsol+U's in four oxides."], "by_quantity": ["birefringence: HSE06, on the structure from r²SCAN+D4, of the electrons alone, at long wavelengths; in size", "electronic permittivity: HSE06, on the structure from r²SCAN+D4", "refractive index: HSE06, on the structure from r²SCAN+D4, of the electrons alone, at long wavelengths"], "in_general": "Perturbation theory gives the electronic permittivity and, except in most magnets, the Born charges. Where it can't take the ground state's functional, another stands in. Harmonic vibrations give the ions' part. Against measurements, r²SCAN's electronic permittivity was typically 5% off (HSE06's 2%), at worst 31% high or 66% low, and the top frequency 3%. Across 120 crystals, r²SCAN's static permittivity was typically 4% off below 20, and 21% above. Our DFT code gives the electrons' response and force constants. A repeat uses VASP. Our own scripts take slopes where runs give only forces or Berry phases, impose symmetry and sum rules, find the modes, and apply Gonze and Lee's formulas."}, "notes": ["Our DFT code calculated the vibrations at Γ and the Born charges in r²SCAN+D4, from the forces and the Berry phases with atoms moved, for the relaxed crystal, in its magnetic order. Perturbation theory here doesn't take that functional with spin, so the electronic permittivity is HSE06's, on the same structure. In our tests HSE06's electronic permittivity was 5% below the measured one in MnO, and 7 to 25% below PBEsol+U's in four oxides."], "values": {"electronic_permittivity": "2.27 (in HSE06, on the structure from r²SCAN+D4)", "static_permittivity": 7.9, "refractive_index": "1.506 (in HSE06, on the structure from r²SCAN+D4)", "birefringence": "0 (in HSE06, on the structure from r²SCAN+D4)", "lowest_optical_vibration_at_Γ_in_cm⁻¹": "109 (in r²SCAN+D4)", "highest_vibration_at_Γ_without_the_longitudinal_shift_in_cm⁻¹": "377 (in r²SCAN+D4)", "highest_vibration_at_Γ_with_the_longitudinal_shift_in_cm⁻¹": 468}, "structure": {"cell": {"a": 4.226}, "sites": [["Rb", "1a", 0, 0, 0], ["Mn", "1b", 0.5, 0.5, 0.5], ["F", "3c", 0, 0.5, 0.5]], "relaxed_in": "r²SCAN+D4", "starting_structure": "a calculated one from the Materials Project"}, "notes_on_the_results": {"notes": ["Electronic permittivity ε∞, with the ions held: 2.27. Well below the gap and above the vibrations, the mean gives a refractive index of 1.506.", "Born charges in e, as means over directions: Rb +1.25, Mn +2.40, F −1.22 (principal values −1.79, −0.93 and −0.93).", "Static permittivity, with the ions free and the cell held: 7.88. Of the 5.61 that the ions add to the mean, 3.03 comes from the vibration at 187 cm⁻¹ (kinetic energy 64% F and 36% Mn), 1.71 from that at 109 cm⁻¹ (57% Rb, 22% Mn and 22% F) and 0.87 from that at 377 cm⁻¹ (86% F and 14% Mn). The polar vibrations' mean frequency, weighted by what each adds and taken over inverse squares, is 154 cm⁻¹.", "Optical vibrations at Γ, without the longitudinal shift, in cm⁻¹: 109* (×3), 149 (×3), 187* (×3), 377* (×3). Those marked * are infrared-active. The lowest one's kinetic energy is 57% Rb, 22% Mn and 22% F, and the highest one's 86% F and 14% Mn. With the field that a long polar wave brings, the highest frequency in any direction is 468 cm⁻¹, and that vibration's kinetic energy is 74% F and 25% Mn.", "For comparison, the crystal was relaxed again and calculated wholly in PBEsol, with a U of 3.9 eV on Mn, without dispersion forces. Its volume there is 1.0% larger. That gives a mean electronic permittivity of 2.45 and a static one of 9.28, with the lowest vibration at 96 cm⁻¹."]}, "run_times": {"this_calculation": ["Our DFT code, r²SCAN+D4 finite-difference Γ-point phonons with their ground state (10 atoms, 4×4×4 k-mesh, spin-polarised): 1.7 min on 16 vCPUs (Intel Xeon).", "Our DFT code, r²SCAN+D4 single point with Berry-phase polarisation, 5 runs (10 atoms, 4×4×4 k-mesh, spin-polarised): 19 to 48 s each on 4 vCPUs, summing to 2.9 min.", "Our DFT code, HSE06 single point (10 atoms, 16 k-points, spin-polarised): 16 s on 16 vCPUs (AMD EPYC).", "Our DFT code, HSE06 DFPT permittivity and Born charges with their ground state (10 atoms, 16 k-points, spin-polarised): 42 s on 16 vCPUs (Intel Xeon).", "Our DFT code, PBEsol+U single point, 2 runs (10 atoms, spin-polarised): 4 s (4×4×4 k-mesh) and 8 s (7×7×7 k-mesh) on 4 vCPUs (AMD EPYC).", "Our DFT code, PBEsol+U relaxation (10 atoms, 4×4×4 k-mesh, spin-polarised, 4 steps): 8 s on 4 vCPUs (AMD EPYC).", "Our DFT code, PBEsol+U single point with band energies, 2 runs (10 atoms, 7×7×7 k-mesh, spin-polarised): 9 s (bands at 12 k-points) and 10 s (bands at 33 k-points) on 4 vCPUs (AMD EPYC).", "Our DFT code, PBEsol+U DFPT Γ-point phonons, permittivity and Born charges with their ground state (10 atoms, 4×4×4 k-mesh, spin-polarised): 81 s on 4 vCPUs (AMD EPYC).", "Together these used 62 vCPU-minutes."]}}